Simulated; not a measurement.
{"formula": "Cs2ZrI6", "space_group": "Fm-3m", "property": "band gap", "method": {"name": "HSE06, without phonons or spin–orbit coupling, but for the values that name the coupling", "program": "dft", "known_error": "In our tests on 150 semiconductors to which it gave 1 to 4 eV, HSE06 missed the measured gap by 0.3 eV on average, and was up to about 1 eV too narrow in ionic ones."}, "notes": ["The change that spin–orbit coupling makes to the gap is from HSE06 made self-consistent with it.", "In our tests on 16 gaps under 4 eV, HSE06 with the coupling was 0.2 eV narrower than measured on average, and it can be 1 eV narrower in an ionic crystal."], "values": {"band_gap_eV": 2.61, "gap_type": "indirect, but nearly direct", "valence_top_at": "Γ", "conduction_bottom_at": "X", "least_direct_gap_eV": 2.63, "least_direct_gap_at": "Γ", "band_gap_with_spin_orbit_eV": 2.41, "gap_type_with_spin_orbit": "direct, or nearly so", "least_direct_gap_with_spin_orbit_eV": 2.41}, "structure": {"cell": {"a": 11.603}, "sites": [["Cs", "8c", 0.25, 0.25, 0.25], ["Zr", "4a", 0, 0, 0], ["I", "24e", 0.2469, 0, 0]], "relaxed_in": "r²SCAN+rVV10", "starting_structure": "a calculated one from the Materials Project"}, "ground_state": {"method": "r²SCAN+rVV10", "program": "dft", "energy_above_hull_meV_per_atom": 0, "band_gap_eV": 2.01, "band_gap_with_spin_orbit_eV": 1.83, "magnetic_order": "none"}, "run_times": {"this_property": ["HSE06 single point with band energies (9 atoms, 3×3×3 k-mesh, bands at 3 k-points): 19 s on 16 vCPUs (Intel Xeon).", "HSE06 single point (9 atoms, 2×2×2 k-mesh): 8 s on 16 vCPUs (Intel Xeon).", "HSE06+SOC single point (9 atoms, 2×2×2 k-mesh): 26 s on 16 vCPUs (Intel Xeon).", "Together these used 14 vCPU-minutes."]}}